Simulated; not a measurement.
{"formula": "InAsSe3", "space_group": "Cmc2_1", "property": "point defect", "of": {"defect": "F on Se's site", "site": ["Se", "4a", 0, 0.4164, 0.3236]}, "method": {"name": "r²SCAN+rVV10 supercell at one k-point, searched from several starting structures in PBEsol, corrected for its size, and set against HSE06's band edges", "program": "VASP 6.6.1, with our DFT code for the band edges and the permittivity, and pydefect 0.10.1 for the correction"}, "notes": ["Charges from +1 to −1 were calculated, in a supercell of 50 atoms whose images lie 10.1 Å apart. There, at one mean-value k-point, away from Γ, VASP relaxed 13 defect structures with PBEsol, and then, with r²SCAN+rVV10, the best at each charge that the defect held. A relaxation stops, often at its first step in the second functional, once it is predicted to gain under 4 meV more in the first or 8 meV in the second, and that gain is counted. One that runs out of steps may have up to 50 meV left. The size correction (after Kumagai and Oba) uses a static permittivity of 11 to 65 by axis. Of three sites it is on the one that is lowest at a charge of +1, by 0.32 and 0.47 eV in PBEsol. Its other charges were started only there, and on another site its levels may differ.", "Only the nearest neighbours are listed, so longer bonds may be left out."], "caution": "Some of these results are doubtful; see the notes after them.", "values": {"host_band_gap_eV": 1.22, "stable_charges": [1, 0], "further_charges_may_be_stable": true, "transition_levels": [{"charges": "+1/0", "above_valence_band_eV": 1.22, "below_conduction_band_eV": 0.0, "kind": "shallow donor"}], "formation_energy_with_fermi_level_at_valence_band_top_eV": {"+1": -0.04, "0": 1.18}, "formation_energy_with_fermi_level_in_mid_gap_eV": 0.57, "growth_for_these_energies": {"favours_the_defect": "most", "chemical_potentials_from_elements_at_0_K_eV": {"F": -3.33, "Se": -0.23}, "in_equilibrium_with": ["elemental As", "solid As₂Se₃ from the Materials Project", "solid In₂Se₃ (structure by analogy)", "solid InF₃ from the Materials Project"]}}, "structure": {"cell": {"a": 3.855, "b": 19.414, "c": 6.598}, "sites": [["In", "4a", 0, 0.162, 0], ["As", "4a", 0, 0.3522, 0.0001], ["Se", "4a", 0, 0.0791, 0.3424], ["Se", "4a", 0, 0.2502, 0.6535], ["Se", "4a", 0, 0.4164, 0.3236]], "relaxed_in": "r²SCAN+rVV10", "starting_structure": "a calculated one from the Alexandria database"}, "ground_state": {"method": "r²SCAN+rVV10", "program": "our DFT code", "energy_above_hull_meV_per_atom": 4, "magnetic_order": "none"}, "notes_on_the_results": {"notes": ["Aligned by the mean electrostatic potential, HSE06's valence-band top lies 0.13 eV below r²SCAN+rVV10's, and its conduction-band bottom 0.14 eV above r²SCAN+rVV10's, whose gap is 0.95 eV with the supercell's settings. Unless it is said below, a deep level stays put while those edges move, so its depth changes by that edge's shift.", "The level (+1/0) is shallow: no deeper state of its electron was found by a search that began in PBEsol, and a hydrogen-like model with a calculated band mass of 0.24 free-electron masses binds it by under 0.01 eV.", "At a charge of +1, it has 2 In at 2.21 Å, where Se had 1 As at 2.47 Å and 2 In at 2.72 Å (of which 1 As is now 2.91 Å away), and lies 0.8 Å off the site.", "These energies put the crystal 4 meV per atom above its competing phases of other formulas, which is within the functional's error, so it is taken as level with them, which narrows the chemical potentials' range or fixes them.", "At a charge of −1 the extra electrons spread widely from each of the search's usual starting structures that settled in PBEsol, whose conduction band lies too low. So four distorted starting structures were relaxed again at a k-point where that band lies 0.25 eV higher. The lowest structure that kept those electrons localised wasn't the best at that charge back at the usual k-point. A DX centre isn't ruled out.", "With the Fermi level at the valence-band top, the formation energy is 2.53 eV at a charge of −1. By these runs that charge is never stable, and in a larger cell the defect may not keep it.", "F₂ is taken as no richer than at 1000 K and 1 bar, and all else is at 0 K. With the Fermi level less than 0.04 eV above the valence-band top its energy is below zero, so it would form until it had pushed the Fermi level back.", "The remaining notes are on the crystal's structure and ground state.", "The crystal's relaxation moved far from the starting structure.", "At its size, the gap in r²SCAN+rVV10 is typically 20 to 40% too narrow, by our tests, and can be under half the real one."], "on_the_method": {"known_error": "Twenty donors' levels were 0.15 eV from measured ones on average, but the seven deeper than 0.1 eV were 0.4 off and the worst 1.4; formation energies were 0.5 eV off for Schottky and Frenkel pairs, nearly all in halides, and a like calculation of neutral oxygen vacancies was 0.8 eV off."}}, "run_times": {"this_property": ["Our DFT code, r²SCAN single point, 2 runs (10 atoms): 11 s (36 k-points) and 25 s (144 k-points) on 4 vCPUs (AMD EPYC).", "Our DFT code, r²SCAN single point with band energies, 3 runs (10 atoms, 36 k-points): from 12 s (bands at 35 k-points) to 18 s (bands at 66 k-points) on 4 vCPUs (AMD EPYC), summing to 42 s.", "Our DFT code, HSE06 single point with band energies (10 atoms, 80 k-points, bands at 6 k-points): 5.1 min on 16 vCPUs (Intel Xeon).", "Our DFT code, r²SCAN single point with band energies (10 atoms, 135 k-points, bands at 4 k-points): 14 s on 4 vCPUs (Intel Xeon).", "Our DFT code, r²SCAN DFPT Γ-point phonons, permittivity and Born charges with their ground state (10 atoms, 135 k-points, 600-point k-mesh for the density and further k-points of its own for the field's response): 2.2 min on 16 vCPUs (Intel Xeon).", "pydefect, finite-size charge corrections, 13 runs: 2 to 3 s each on 4 vCPUs (AMD EPYC), summing to 30 s.", "Its runs, timed or not, include those on the perfect crystal, and any on an element, but not those behind its hull of competing phases."]}}